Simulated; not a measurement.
{"formula": "Rb2SeF6", "space_group": "P-3m1", "property": "band gap under pressure", "method": {"name": "r²SCAN, from cells of slightly less and more volume with the shape and atoms relaxed, at 0 K", "program": "dft", "known_error": "In our tests of r²SCAN on nine mostly stiff crystals without moments, the gap's dE/d ln V was on average 1.0 eV from the measured one and its dE/dP 7 meV per GPa, though a soft crystal's error per GPa can be many times that."}, "notes": ["The remaining notes are on the crystal's structure and ground state.", "The gap of a halide in r²SCAN is typically 25 to 35% too narrow, by our tests."], "caution": "Some of these results are doubtful; see the notes after them.", "values": {"gap_slope_with_pressure_meV_per_GPa": -19.1, "gap_slope_with_log_volume_eV": 0.54, "least_direct_gap_slope_with_log_volume_eV": -0.08, "hydrostatic_bulk_modulus_GPa": 28.1}, "structure": {"cell": {"a": 5.983, "c": 4.801}, "sites": [["Rb", "2d", "1/3", "2/3", 0.2931], ["Se", "1a", 0, 0, 0], ["F", "6i", 0.1573, 0.8427, 0.7773]], "relaxed_in": "r²SCAN", "starting_structure": "a calculated one, made by putting other elements into a structure from the Materials Project or the Crystallography Open Database and relaxing it with the learned potential PET-OMat"}, "ground_state": {"method": "r²SCAN", "program": "dft", "energy_above_hull_meV_per_atom": 0, "band_gap_eV": 4.44, "magnetic_order": "none"}, "notes_on_the_results": {"notes": ["With 2% less and more volume (steps of 0.02 in ln V), and the shape and atoms relaxed, the pressure changes by +0.60 and −0.52 GPa, which is a bulk modulus of 28.1 GPa. Each 1% of volume changes a by 0.27% and c by 0.47%.", "The r²SCAN gap changes by −14 meV when squeezed and by +8 meV when stretched, so dE/d ln V is 0.54 eV and dE/dP is −19.1 meV per GPa. The two sides differ, so that slope is rough.", "The least direct gap changes by −1 meV when squeezed and by −4 meV when stretched, so its dE/d ln V is −0.08 eV and its dE/dP is 2.9 meV per GPa. The two sides differ, so that slope is rough.", "A slope of under 1 eV in the volume is within the method's error, so even its sign is unsure."]}, "run_times": {"this_property": ["r²SCAN relaxation in a fixed cell, 5 runs (9 atoms, 384 k-points): from 5 s (1 step) to 14 s (4 steps) on 16 vCPUs (Intel Xeon), summing to 47 s.", "r²SCAN single point with band energies, 3 runs (9 atoms, 80 k-points, bands at 54 k-points): 10 s each on 4 vCPUs (Intel Xeon), summing to 30 s.", "Together these used 15 vCPU-minutes."]}}